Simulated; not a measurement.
{"formula": "Hf2Pt3", "space_group": "I4/mmm", "property": "shifts of the vibrations at Γ with pressure", "method": {"name": "harmonic modes at Γ, from force constants by perturbation theory in r²SCAN, in cells with 2% less and more volume, with the shape and atoms relaxed", "program": "The DFT code, with our own scripts for the modes and their slopes", "known_error": "In our only test on a metal, Sb, the slope was nearly twice the measured one, while in 14 insulators without moments, half of 62 measured slopes, all under 10 cm⁻¹ per GPa, were met within 0.4."}, "notes": ["A Grüneisen parameter is −d ln ν/d ln V, and a slope is that times the frequency over the bulk modulus, both at zero pressure and 0 K.", "In our tests, two codes' Grüneisen parameters differed by up to 0.15 for lines above 170 cm⁻¹, and mostly by up to 0.4 for those from 90 to 150, and none under 90 was compared. For a line near 90 cm⁻¹ that pressure softens fast, they were −5.9 and −4.4.", "In our tests on 20 non-magnetic metals in r²SCAN, 1.5 times the k-points along each axis changed the highest line's Grüneisen parameter by 3% or less in 18, and by 10 and 14% in the other two.", "The k-points can move a metal's low modes far: in our tests a denser mesh raised one by half in one metal, and made a large imaginary one real in another.", "Wavevectors q are in the reciprocal axes of the conventional cell.", "The values leave out spin–orbit coupling."], "caution": "Some of these results are doubtful; see the notes after them.", "structure": {"cell": {"a": 3.463, "c": 14.693}, "sites": [["Hf", "4e", 0, 0, 0.3891], ["Pt", "2a", 0, 0, 0], ["Pt", "4e", 0, 0, 0.1945]], "relaxed_in": "r²SCAN", "starting_structure": "a calculated one from the Materials Project"}, "values": {"highest_mode_slope_cm-1_per_GPa": 1.3, "highest_mode_gruneisen_parameter": 1.56, "least_gruneisen_parameter_of_modes_from_50_cm-1": 1.56, "modes": [{"frequency_cm-1": 73, "symmetry": "Eg", "allowed_in": "Raman", "gruneisen_parameter": 2.8, "slope_cm-1_per_GPa": 1.0, "kinetic_energy_and_motion": "Hf 57%, Pt 43%"}, {"frequency_cm-1": 74, "symmetry": "Eu", "allowed_in": "infrared", "gruneisen_parameter": 3.7, "slope_cm-1_per_GPa": 1.4, "kinetic_energy_and_motion": "Pt 97%"}, {"frequency_cm-1": 122, "symmetry": "Eu", "allowed_in": "infrared", "gruneisen_parameter": 2.5, "slope_cm-1_per_GPa": 1.5, "kinetic_energy_and_motion": "Hf 59%, Pt 41%"}, {"frequency_cm-1": 122, "symmetry": "Eg", "allowed_in": "Raman", "gruneisen_parameter": 2.9, "slope_cm-1_per_GPa": 1.7, "kinetic_energy_and_motion": "Pt 57%, Hf 43%"}, {"frequency_cm-1": 127, "symmetry": "A1g", "allowed_in": "Raman", "gruneisen_parameter": 2.3, "slope_cm-1_per_GPa": 1.4, "kinetic_energy_and_motion": "Pt 92%"}, {"frequency_cm-1": 129, "symmetry": "A2u", "allowed_in": "infrared", "gruneisen_parameter": 2.5, "slope_cm-1_per_GPa": 1.6, "kinetic_energy_and_motion": "Hf 56%, Pt 44%"}, {"frequency_cm-1": 149, "symmetry": "A2u", "allowed_in": "infrared", "gruneisen_parameter": 1.6, "slope_cm-1_per_GPa": 1.2, "kinetic_energy_and_motion": "Pt 94%"}, {"frequency_cm-1": 172, "symmetry": "A1g", "allowed_in": "Raman", "gruneisen_parameter": 1.56, "slope_cm-1_per_GPa": 1.3, "kinetic_energy_and_motion": "Hf 92%"}], "bulk_modulus_GPa": 200, "percent_change_of_axes_for_1_percent_of_volume": {"a": 0.33, "c": 0.33}}, "ground_state": {"method": "r²SCAN", "program": "dft", "energy_above_hull_meV_per_atom": 15, "magnetic_order": "none"}, "notes_on_the_results": {"notes": ["If it's really a metal, free electrons largely hide the infrared lines.", "Its harmonic spectrum, by frozen waves, has a mode of 31i cm⁻¹ at q = (1/2, 1/2, 0), so the crystal may distort at 0 K, and all of this is for the undistorted structure."]}, "run_times": {"this_property": ["r²SCAN relaxation in a fixed cell, 5 runs (5 atoms, 1,125 k-points): from 7 s to 9 s (both of those: 3 steps) on 16 vCPUs (AMD EPYC), summing to 40 s.", "r²SCAN DFPT Γ-point phonons with their ground state, 3 runs (5 atoms, 1,125 k-points): 12 min each on 16 vCPUs (AMD EPYC), summing to 36 min.", "Together these used 9.7 vCPU-hours."]}}